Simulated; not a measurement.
{"fragment": "TiCl4", "formula": "TiCl4", "covered_by": "Ti*, 26 in the cell, or 19.0 a nm²", "face": "γ-TiAl(110)", "about": "Part of a network of reactions for the thermal atomic layer deposition of TiAl on itself. The slab was cut from the crystal at rev-vdW-DF2's lattice (a = 2.808, c = 4.064 Å), and is 8.4 Å thick, with its lowest 57% of atoms held and Al outermost. Its indices are those of the usual four-atom cell, whose a is √2 times that one. In rev-vdW-DF2 it had the lowest surface energy, by only 1 to 3%, of 8 endings of 5 low-index faces that aren't polar, each in its smallest cell, at chemical potentials midway between those of the film's equilibria with its two neighbouring solids. In rev-vdW-DF2's tests of this slab with Cl, CO and an adatom, a finer k-mesh than the energies' moved an energy of adsorption by up to 0.02 eV (1.3%), a wider cell (where the site was the same) by 0.02 eV (1.4%), and more held layers by 0.09 eV (6.0%), where the percentages are of those energies' mean size. The film is taken to be this form of the crystal, though it may grow in another, or be amorphous. The clean slab has no moment in rev-vdW-DF2, but r²SCAN+rVV10 has a magnetic state that is 5 meV an atom lower, which isn't used.", "method": "Plane-wave PAW DFT in our DFT code. rev-vdW-DF2 made the structures and vibrations, from starts that learned potentials proposed, and r²SCAN+rVV10, optB88-vdW and RPBE are single points on those structures. optB88-vdW is close kin to rev-vdW-DF2, so their agreement shows little. RPBE has no dispersion, so it binds large fragments too weakly, to the slab and to each other. A star marks what is adsorbed. Energies are electronic, with no zero-point energy unless they say so. PET-MAD ran with D3 dispersion. The slab is Al48Ti36, with its lowest 48 atoms held, in a cell of 1.37 nm² by 27.5 Å, with a dipole correction. Its k-mesh is 2×2 shifted for structures and 3×3 for energies, which are extrapolated from a Gaussian smearing of 0.2 eV. Each energy had a search for lower electronic states. rev-vdW-DF2's also tested for a magnet, and the other methods have spin only where it found one. In a bond or a structure the slab's atoms are marked (s) and the layer's (l), and z is from the slab's highest atom under the layer alone. Atoms count as bonded within 1.22 times the sum of their covalent radii plus 0.1 Å, and hollows of different stacking aren't told apart. Wavenumbers are with the slab held still, so by the reduced mass the stretch of a bond to one of its atoms is too low, by up to about half where that atom is much the lighter. The layer is held still too, so the stretch of a heavy atom's bond to one of its light atoms can be several times too low. The layer serves as the surface. Its atoms stay near their places in the lowest arrangement found in which all touch the slab, and none of the slab's moves by over about 1.8 Å. Each energy is taken against that layer alone. Whatever the equation names is added to the whole layer. Whether such a layer would form, or last at a process's temperature, isn't tested here.", "the_layer_alone_in_rev-vdW-DF2": {"copies_by_their_bonds": {"Ti to 4 Al and 1 Ti": 12, "Ti to 1 Al": 10, "Ti to 2 Al": 4}, "contacts_of_bonding_length_between_copies": {"Ti–Ti": 82}}, "known_errors": ["Against 9 binding energies of H, O and small molecules on Ru, Rh and Ir, derived from measurements, the mean absolute error was 0.33 eV (29% of the mean size) in rev-vdW-DF2, 0.49 (43%) in r²SCAN+rVV10, 0.33 (29%) in optB88-vdW and 0.29 (25%) in RPBE. In rev-vdW-DF2, all of them were too strong. RPBE's error is mostly that of NH₃ and two alkanes, which it binds too weakly or not at all. In rev-vdW-DF2, 7 differences between them of over 0.2 eV (0.61 on average) were 25% off, and 100% had the right sign. So rev-vdW-DF2 missed our pass mark (0.2 eV and 25%, with differences under 50% off and 85% right in sign). Trends between faces are barely tested. No measured case had a halogen, a precursor or a large ligand, or was on Mo or a compound.", "In all 26 whole reactions that were checked against tabulated enthalpies (of metal halides, carbonyls and RuO₄), all four methods put the way from the gaseous precursor to the film too far uphill, by a mean 1.6 to 1.9 eV a molecule (47% to 57% of the mean size). Their spread doesn't show this error, and how it's shared among the steps is unknown.", "That check is of clean faces. Among spectators only two values were checked, water's binding among O on Ru and CO's barrier to burning among O on Rh (with 0.44 of a layer, against the measured 0.5), and the mean absolute error was 0.18 eV (20% of the mean size) in rev-vdW-DF2, 0.33 (37%) in r²SCAN+rVV10, 0.18 (21%) in optB88-vdW and 0.27 (30%) in RPBE. These are too few for a pass.", "A lower arrangement may exist. A fragment that is no step's reactant has seldom had such a start.", "Of 161 random states and tops on covered faces, a search twice as long from another seed found one lower by over 0.1 eV for 29 (18%), by 1.12 eV at most, and only a higher one for 25. It found one for 1 of the 2 that had none.", "In 14 random cases with no spin in the narrower cells, VASP's r²SCAN+rVV10 gave the saddles' heights over their two ends within 0.008 eV of this program's on average (1.0% of their mean size), and 0.04 eV at worst."], "search": "The learned potential PET-MAD relaxed 112 starts, and then 96 changes to the lowest. The starts brought the free molecule down onto the layer, and as that could bond its centre to the surface, 72 more were docked. Another learned potential relaxed the lowest again, with more starts. DFT relaxed 5 of the proposed structures.", "reaction": "TiCl4(g) → TiCl4*", "its_energy_eV": {"covered": {"r²SCAN+rVV10": -7.49, "optB88-vdW": -6.87, "RPBE": -5.18, "signs": "agree"}, "clean": {"rev-vdW-DF2": -2.45, "r²SCAN+rVV10": -2.63, "optB88-vdW": -2.5, "RPBE": -1.27}}, "rise_from_the_clean_face_eV": {"r²SCAN+rVV10": -4.86, "optB88-vdW": -4.38, "RPBE": -3.91, "signs": "agree"}, "in_rev-vdW-DF2": {"bonded": "Ti to 5 Ti; Cl to 2 Ti (×3); Cl to 3 Ti", "bonded_on_the_clean_face": "Ti to 4 Al and 1 Ti; Cl to 1 Al (×4)", "bonds_to_the_slab_Å": {"Ti1–Ti(l)": [2.67, 2.75, 2.89, 3.14, 3.3], "Cl2–Ti(l)": [2.44, 2.61], "Cl3–Ti(l)": [2.5, 2.63, 2.79], "Cl4–Ti(l)": [2.48, 2.54], "Cl5–Ti(l)": [2.44, 2.76]}, "own_bonds_Å": {"Ti1–Cl2": 2.46, "Ti1–Cl3": 2.66, "Ti1–Cl4": 2.58, "Ti1–Cl5": 2.58}, "bader_charge_e": "not given, as its basins were doubtful", "work_function_eV": {"the_layer_alone": 3.67, "with_it": 3.8}, "moment_of_the_cell_μB": 0.41, "wavenumbers_cm-1": "72 76 87 95 123 138 146 157 173 196 203 215 225 226 263", "structure_Å": "Ti1 0.00 0.00 3.55; Cl2 2.19 0.92 4.21; Cl3 -2.08 -1.54 4.19; Cl4 1.28 -2.17 4.09; Cl5 -0.88 2.25 4.46; Ti(l) 2.04 2.16 2.11; Ti(l) -2.10 -0.60 1.87; Ti(l) -1.91 2.12 2.25; Ti(l) 2.18 -0.74 2.19; Ti(l) 0.06 0.70 0.74; Ti(l) -2.17 -3.41 2.12; Ti(l) -4.31 -0.85 2.98; Ti(l) 1.91 -3.64 2.19; Ti(l) -0.20 4.50 3.02"}, "doubts": ["Some of these results are doubtful; see the notes after them."], "notes_on_the_results": {"doubts": ["TiCl4* moves distant atoms of the slab or the layer by up to 0.76 Å, so its energy may include a change of the face itself.", "TiCl4* has a moment, but r²SCAN+rVV10 would make the whole slab a magnet. So that method ran without spin, and its energy includes rev-vdW-DF2's change with spin, of -0.01 eV.", "In rev-vdW-DF2 3 of 5 starts of TiCl4* didn't stay as they were. The lowest of those became TiCl2* + 2 Cl*, 0.89 eV below the given state, which may be short-lived.", "On PET-MAD 103 of 112 starts of TiCl4* broke up, so it may split as it lands. Its state is only the lowest that stayed whole."]}, "run_times": ["a search for a fragment's layers with the learned potential PET-MAD (112 atoms): 2,841 s on 16 vCPUs (AMD EPYC).", "anneals by molecular dynamics, and relaxations with a learned potential, and not DFT (110 atoms): 113 s on one shared H100.", "relaxations with a learned potential, and not DFT, 2 runs (110 to 115 atoms): 1 to 44 s each on one shared H100.", "rev-vdW-DF2 relaxation of a slab in our DFT code, 7 runs (110 to 115 atoms): 154 to 1,804 s each on 16 vCPUs (AMD EPYC, Intel Xeon).", "rev-vdW-DF2 single point on a slab in our DFT code, with a search for lower electronic states, 4 runs (110 to 115 atoms): 68 to 600 s each on 16 vCPUs (AMD EPYC, Intel Xeon).", "a search for a fragment's poses with the learned potential PET-MAD (115 atoms): 1,805 s on 16 vCPUs (Intel Xeon).", "r²SCAN+rVV10 single point on a slab in our DFT code, with a search for lower electronic states, 2 runs (110 to 115 atoms): 227 to 490 s each on 16 vCPUs (AMD EPYC, Intel Xeon).", "optB88-vdW single point on a slab in our DFT code, with a search for lower electronic states (110 atoms): 69 s on 16 vCPUs (AMD EPYC).", "RPBE single point on a slab in our DFT code, with a search for lower electronic states (110 atoms): 75 s on 16 vCPUs (AMD EPYC).", "rev-vdW-DF2 single point on a slab in our DFT code, with a search for lower electronic states, 2 runs (115 atoms): 275 to 308 s each on 32 vCPUs (AMD EPYC).", "rev-vdW-DF2 force constants of an adsorbate by finite differences in our DFT code (115 atoms): 1,096 s on 16 vCPUs (AMD EPYC).", "optB88-vdW single point on a slab in our DFT code, with a search for lower electronic states (115 atoms): 265 s on 32 vCPUs (AMD EPYC).", "RPBE single point on a slab in our DFT code, with a search for lower electronic states (115 atoms): 315 s on 32 vCPUs (Intel Xeon)."]}